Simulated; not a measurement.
{"formula": "ZrSeSI2", "space_group": "P-1", "property": "effective masses", "method": {"name": "r²SCAN+rVV10 without spin–orbit coupling or phonons, as the bare bands' conductivity masses, averaged over each edge's carriers at 300 K", "program": "The DFT code and BoltzTraP2 26.3.1"}, "notes": ["A carrier's mass is the harmonic mean over directions.", "The distance to the next band is the least at one k-point, among the states within 0.1 eV of the edge.", "Spin–orbit coupling on its heavy atoms can change the masses markedly.", "Coordinates of k are in the reciprocal axes of the conventional cell.", "The remaining notes are on the crystal's structure and ground state.", "The gap in r²SCAN+rVV10 is typically 20 to 30% too narrow, by our tests."], "caution": "Some of these results are doubtful; see the notes after them.", "structure": {"cell": {"a": 7.257, "b": 7.277, "c": 8.175, "alpha": 64.94, "beta": 61, "gamma": 60.09}, "sites": [["Zr", "2i", 0.1369, 0.1331, 0.0019], ["Se", "2i", 0.1588, 0.0581, 0.687], ["S", "2i", 0.2896, 0.7758, 0.9033], ["I", "2i", 0.0253, 0.4053, 0.2464], ["I", "2i", 0.4302, 0.8037, 0.2467]], "relaxed_in": "r²SCAN+rVV10", "starting_structure": "a calculated one from the Open Quantum Materials Database"}, "values": {"electron_mass_mₑ": 3.9, "electron_masses_by_direction_mₑ": {"at 3° from [10−1]": 2.0, "at 7° from [111]": 4.9, "at 20° from [1−10]": 13}, "electron_mass_within_layers_mₑ": 5.8, "electron_density_of_states_mass_mₑ": 7.0, "effective_density_of_conduction_states_at_300_K_per_cm3": 4.6e+20, "conduction_bottom_at": "zone-boundary point k = (0.5, 0.5, 0.5)", "distance_to_the_next_conduction_band_eV": 0.72, "hole_mass_mₑ": 1.2, "hole_masses_by_direction_mₑ": {"at 19° from [1−1−1]": 0.68, "at 23° from [1−10]": 1.6, "at 12° from [11−1]": 3.0}, "hole_mass_within_layers_mₑ": 1.6, "hole_density_of_states_mass_mₑ": 2.1, "effective_density_of_valence_states_at_300_K_per_cm3": 7.9e+19, "valence_top_at": "near k = (−0.07, 0.28, 0.52)", "distance_to_the_next_valence_band_eV": 0.27}, "ground_state": {"method": "r²SCAN+rVV10", "program": "dft", "energy_above_hull_meV_per_atom": 11, "magnetic_order": "none"}, "notes_on_the_results": {"notes": ["HSE06 puts the conduction bottom near k = (0.15, −0.03, 0.19), so the electrons' masses may differ from these."], "on_the_method": {"known_error": "We have no test on bands as narrow as its electrons', whose masses depend strongly on the functional, and whose real carriers often hop as small polarons, while in our tests the holes' masses of nine semiconductors were 13% off HSE06's."}}, "run_times": {"this_property": ["r²SCAN+rVV10 single point with band energies, 5 runs (10 atoms, 48 k-points): from 9 s (bands at 261 k-points) to 21 s (bands at 320 k-points) on 16 vCPUs, summing to 79 s.", "r²SCAN+rVV10 single point with band energies (10 atoms, 48 k-points, bands at 1 k-point): 14 s on 4 vCPUs (AMD EPYC).", "BoltzTraP2, band interpolation and Boltzmann transport (10 atoms, 3 bands, 600 irreducible k-points): 6 s on 4 vCPUs (Intel Xeon).", "Together these used 22 vCPU-minutes."]}}